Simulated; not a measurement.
{"formula": "TaRh3", "space_group": "R-3m", "property": "plasma frequency and Fermi velocity", "method": {"name": "r²SCAN", "program": "The DFT code and BoltzTraP2 26.3.1", "known_error": "In our tests on 28 metals, its plasma frequencies missed the measured ones by 13% in the median and were mostly too high, most of all in the magnets Fe and FeSn, at 1.7 and 2.6 times the measured."}, "notes": ["BoltzTraP2 interpolated the bands from 1030 irreducible k-points. The sums over the Fermi surface are at 300 K, without spin–orbit coupling. The plasma frequency is Drude's, unscreened. All electrons are taken to have one mean free path λ, which isn't calculated. Correlations that make electrons heavier are left out."], "values": {"plasma_frequency_eV": 4.53, "rms_fermi_velocity_1e5_m_per_s": 4.84, "resistivity_times_mean_free_path_1e-16_ohm_m2": 12.3, "lowest_plasma_frequency_eV": 3.53, "highest_plasma_frequency_eV": 4.95, "resistivity_times_mean_free_path_along_best_axis_1e-16_ohm_m2": 10.7, "resistivity_times_mean_free_path_along_worst_axis_1e-16_ohm_m2": 17.6}, "structure": {"cell": {"a": 5.483, "c": 19.947}, "sites": [["Ta", "3a", 0, 0, 0], ["Ta", "6c", 0, 0, 0.219], ["Rh", "9e", 0.5, 0, 0], ["Rh", "18h", 0.1638, 0.8362, 0.556]], "relaxed_in": "r²SCAN", "starting_structure": "a calculated one from the Alexandria database"}, "ground_state": {"method": "r²SCAN", "program": "dft", "energy_above_hull_meV_per_atom": 16, "magnetic_order": "none"}, "notes_on_the_results": {"notes": ["The plasma frequency is 4.95 eV in the ab plane and 3.53 along c, with a root mean square of 4.53. On their own k-mesh, these sums have 0.48 states per eV and atom at the Fermi level.", "The resistivity times λ is 10.7 × 10⁻¹⁶ Ω m² in the ab plane and 17.6 along c, with a harmonic mean of 12.3.", "The remaining notes are on the crystal's structure and ground state.", "The crystal lies 16 meV per atom above another structure of this formula, a measured one (COD 1537859) in space group Pm-3m."]}, "run_times": {"this_property": ["r²SCAN single point with band energies (12 atoms, 245 k-points, bands at 58 k-points): 31 s on 4 vCPUs (Intel Xeon).", "r²SCAN single point with band energies, 7 runs (12 atoms, 245 k-points): from 12 s (bands at 144 k-points) to 34 s (bands at 320 k-points) on 16 vCPUs, summing to 2.7 min.", "BoltzTraP2, band interpolation and Boltzmann transport, 4 runs (12 atoms): from 4 s (9 bands, 58 irreducible k-points) to 17 s (11 bands, 1,030 irreducible k-points) on 4 vCPUs (AMD EPYC), summing to 35 s.", "Together these used 48 vCPU-minutes."]}}